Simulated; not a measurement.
{"formula": "La2RhZn7", "space_group": "P-4m2", "property": "optical response and colour of a metal", "method": {"name": "r²SCAN", "program": "dft", "known_error": "In our tests on 21 metals, its reflectance near 633 nm missed the measured one by 4 percentage points in the median, but by 19 to 28 in copper, TiN and AuAl₂, and in an earlier test by 38 in VN."}, "notes": ["The spectrum is that of independent particles, without local fields or spin–orbit coupling. The free electrons' damping isn't calculated, but taken as 0.1 eV. The transitions between bands are smeared by 0.1 eV, and their lifetimes, which would smooth peaks and dips, are left out.", "A reflectance is a flat surface's at normal incidence, and the colour is that of its mirror reflection in daylight. They and ε are means over polarisations. The film is free-standing and has that mean ε, and the sunlight is AM1.5G. The sphere is far smaller than the wavelength, and a value for a range is a mean over photon energy.", "r²SCAN misplaces the f levels of La, so the transitions from or to them are unreliable.", "The lowest plasmon is taken as the first energy at which ε₁ rises through zero with an ε₂ under 2, or under 5 if that zero is sharp. The strongest peak of energy loss can lie far higher. Over 8 eV ε₁ often grazes zero, so the plasmon can be many eV wide, and another zero could have counted. Its energy hasn't been tested against measurement."], "structure": {"cell": {"a": 4.35, "c": 10.087}, "sites": [["La", "2g", 0, 0.5, 0.2407], ["Rh", "1a", 0, 0, 0], ["Zn", "1b", 0.5, 0.5, 0], ["Zn", "1c", 0.5, 0.5, 0.5], ["Zn", "1d", 0, 0, 0.5], ["Zn", "2g", 0, 0.5, 0.6275], ["Zn", "2g", 0, 0.5, 0.8741]], "relaxed_in": "r²SCAN", "starting_structure": "a calculated one from the Alexandria database"}, "values": {"unscreened_plasma_energy_of_free_electrons_eV": 4.36, "least_unscreened_plasma_energy_over_polarisations_eV": 3.31, "polarisation_of_plasmon_and_onset": "across c", "lowest_plasmon_eV": 12.44, "interband_onset_eV": null, "reflectance_percent": {"450 nm": 56, "550 nm": 58, "633 nm": 65, "650 nm": 66}, "permittivity_at_633_nm": {"ε1": -10, "ε2": 15}, "interband_ε2": {"0.5 eV": 98, "0.75 eV": 60, "1 eV": 40, "1.25 eV": 33, "1.5 eV": 21, "2 eV": 14, "3 eV": 9.6, "5 eV": 7.3}, "plasmonic_quality_−ε1/ε2_at_633_nm": 0.67, "colour_CIELAB": {"L*": 82, "a*": 3, "b*": 3, "C*": 4}, "sunlight_absorbed_by_an_opaque_piece_percent": 32, "daylight_through_a_10_nm_film_percent": 31, "width_of_hyperbolic_range_eV": 0.0, "absorption_of_a_small_sphere_in_water_um2_per_um3": {"400 to 700 nm": 22, "700 to 1350 nm": 4.2}, "mean_interband_ε2_from_800_to_2500_nm": 46}, "ground_state": {"method": "r²SCAN", "program": "dft", "energy_above_hull_meV_per_atom": 64, "magnetic_order": "none"}, "notes_on_the_results": {"notes": ["The free electrons' plasma energy is 4.36 eV (4.8 across c and 3.3 along c). The plasmon is given for light polarised across c, where the crystal conducts best. That polarisation's ε₁ first rises through zero at 3.72 eV, but with an ε₂ of 7.4 that is too damped to count as a plasmon. The lowest zero that is sharp, or has little loss, is the plasmon at 12.44 eV.", "For light polarised across c, the ε₂ of the transitions between bands is already over 1 at 0.3 eV, the lowest energy that is looked at, so no onset is given. A clear window, in which it stays under 1 just above the plasmon, is looked for only where the plasmon lies under 5 eV.", "At 633 nm, depending on the polarisation, it reflects 67% across c and 62% along c, a contrast of 5 points.", "The absorption of a small sphere of it in water has no strong, clear peak between 0.5 and 5 eV, but rises to 72 μm² per μm³ by 5 eV. The sphere's plasmon needs ε₁ near −3.5 and a small ε₂.", "From 3.72 eV to 3.86 eV, ε₁ is negative for one polarisation and positive for another. But to count as hyperbolic it has to be larger in size than ε₂ in both, and no such range is 0.05 eV wide. Within that stretch it comes nearest at 3.80 eV, where ε is 0.26 + 8.2i across c and −1.3 + 8.6i along c."]}, "run_times": {"this_property": ["r²SCAN single point with independent-particle optics (10 atoms, 294 k-points, 147-point k-mesh for the optics, 150 bands, k·p interpolation between the k-points): 80 s on 4 vCPUs (AMD EPYC)."]}}